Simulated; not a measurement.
{"formula": "La3Co4Zn2", "space_group": "C2/m", "property": "magnetic ground state among collinear orders", "method": {"name": "r²SCAN", "program": "dft", "known_error": "On metals of V to Ni other than oxides and halides in our tests, it told rightly whether a magnet has a net moment or is an antiferromagnet in 82 of 96, made strong magnets' net moments 14% too large on average, and gave moments to 13 of 22 that have no magnetic order. Its competing phases and elements may have used any of our builds. Put on one zero, their energies agreed within 0.13 meV per atom in nine of ten, but about one magnetic run in fifty ended in another state."}, "notes": ["The moments are spins alone, and a site's is that within a sphere whose radius is about 0.4 of its atom's shortest bond.", "A label such as La2 counts that element's sites, in the structure's order.", "r²SCAN puts the magnetic metals Cr, Fe and Co too low in energy beside many of their compounds, so one that has been made can seem unstable, most of all where that element is among its competing phases.", "Plain r²SCAN's moments in the antiferromagnetic metals that we tested were about right where the measured ones are large, but 1 to 2 μB too high where those are about 2 μB or less. Plain r²SCAN also gives moments, small or large, to many metals that have no magnetic order."], "caution": "Some of these results are doubtful; see the notes after them.", "values": {"magnetic_order": "antiferromagnetic", "kind_of_order_is_decided_in_this_method": true, "net_moment_μB_per_formula_unit": 0.0, "site_moments_μB": {"La2": [0.06, -0.06], "Co1": [1.56, -1.56], "Co2": [1.59, -1.59], "Zn": [0.03, -0.03]}, "list_of_orders": [{"order": "the ground state's order (spins opposed in none of the Co1–Co1 pairs at 2.38 Å, none of the Co1–Co2 pairs at 2.50 Å, none of the Co2–Co2 pairs at 2.56 Å and all of the Co1–Co2 pairs at 5.11 Å)", "energy_meV_per_magnetic_atom": -10.8}, {"order": "parallel spins", "energy_meV_per_magnetic_atom": 0}, {"order": "spins opposed in none of the Co1–Co1 pairs at 2.38 Å, none of the Co1–Co2 pairs at 2.50 Å, half of the Co2–Co2 pairs at 2.56 Å and half of the Co1–Co2 pairs at 5.11 Å", "energy_meV_per_magnetic_atom": 39}, {"order": "spins opposed in all of the Co1–Co1 pairs at 2.38 Å, none of the Co1–Co2 pairs at 2.50 Å, none of the Co2–Co2 pairs at 2.56 Å and none of the Co1–Co2 pairs at 5.11 Å", "energy_meV_per_magnetic_atom": 128}]}, "structure": {"cell": {"a": 10.511, "b": 4.326, "c": 8.066, "beta": 102.53}, "sites": [["La", "2a", 0, 0, 0], ["La", "4i", 0.372, 0, 0.6185], ["Co", "4i", 0.0751, 0, 0.6335], ["Co", "4i", 0.234, 0, 0.9135], ["Zn", "4i", 0.3299, 0, 0.2193]], "relaxed_in": "r²SCAN", "starting_structure": "a calculated one from the Alexandria database"}, "ground_state": {"method": "r²SCAN", "program": "dft", "energy_above_hull_meV_per_atom": 98}, "notes_on_the_results": {"notes": ["By their coarse meshes of k-points, the list's energies can be several meV off.", "Spins are parallel out to 5.00 Å, and opposed in all of the Co1–Co2 pairs at 5.11 Å and in all of the Co1–Co1 pairs at 5.12 Å.", "This is the lowest state found from 34 collinear starts. The list's distances and energies, per Co, are from rougher runs with fewer k-points, on one structure close to the final one. With the two compared states relaxed and with the full k-points, this state lies 4.5 meV per Co below parallel spins. The list leaves out further states, from +57 up."]}}